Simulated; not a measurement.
{"formula": "TlMnAcBr6", "space_group": "P-31c", "property": "altermagnetism and spin splitting", "method": {"name": "r²SCAN+U+rVV10 (U = 1.7 eV on Mn)", "program": "dft", "known_error": "Its classing of a given order agreed with a second analysis for all 137 antiferromagnets in our tests, so it is as sure as the calculated order and structure."}, "notes": ["These values belong to the calculated collinear order, which may well not be the real one, and another order would have others.", "The values leave out spin–orbit coupling.", "The remaining notes are on the crystal's structure and ground state.", "In our tests on five chlorides and bromides, the gap in r²SCAN with a U was up to 1.5 eV too narrow.", "With spin–orbit coupling a gap in r²SCAN+U+rVV10 is usually too narrow, so it needn't be nearer the real one than the gap without.", "r²SCAN+U+rVV10 can choose the wrong magnetic order, or give one to a crystal that really has none."], "caution": "The crystal's structure or ground state is in some doubt; see the notes after the results.", "structure": {"cell": {"a": 7.464, "c": 13.521}, "sites": [["Tl", "2b", 0, 0, 0], ["Mn", "2c", "1/3", "2/3", 0.25], ["Ac", "2d", "2/3", "1/3", 0.25], ["Br", "12i", 0.034, 0.3834, 0.1309]], "relaxed_in": "r²SCAN+U+rVV10 (U = 1.7 eV on Mn)", "starting_structure": "a calculated one from the Alexandria database"}, "values": {"is_altermagnet": false, "largest_spin_moment_within_a_sphere_μB": 4.57}, "ground_state": {"method": "r²SCAN+U+rVV10", "program": "dft", "energy_above_hull_meV_per_atom": 105, "magnetic_order": "antiferromagnetic", "kind_of_order_is_decided_in_this_method": false}, "notes_on_the_results": {"notes": ["In the calculated order, spins are parallel out to 7.46 Å, and opposed in all of the Mn–Mn pairs at 8.02 Å and in all at 10.95 Å. The real crystal's pattern can be another.", "It isn't an altermagnet, since an inversion takes one spin's atoms to the other's, which makes the two spins' bands the same at every k-point. None of the orders that were searched is one.", "The remaining notes are on the crystal's structure and ground state.", "The magnetic order is undecided, since the lowest states are too close to rank with confidence. The spins lie 7.5 Å or more apart and hardly couple, so they would be paramagnetic at all but the lowest temperatures.", "The gap depends on the order: in r²SCAN+U+rVV10 and on the same k-points, another state, with a net moment of 5.0 μB per formula unit, has a gap that is 0.24 eV narrower."]}}